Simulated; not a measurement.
{"formula": "PdZrF6", "space_group": "P-31c", "property": "refractive index and optical absorption", "method": {"name": "r²SCAN by independent particles, moved to HSE06's gap, without excitons, local fields, phonons or spin–orbit coupling", "program": "dft", "known_error": "We have no test on magnets, and in our tests on 54 other crystals with direct gaps over 1.2 eV, it missed the refractive index measured below the gap by 3% on average."}, "notes": ["In a magnet one shift for all transitions is crude, and those within an ion's own shell, which colour many such crystals, are missing.", "The onsets share the error of HSE06's gap. In our one test on a magnet of a 4d or 5d metal HSE06's gap was about 2 eV wider than the measured one, and in 44 magnetic insulators of 3d metals it missed by 0.7 eV on average.", "The remaining notes are on the crystal's structure and ground state.", "r²SCAN can choose the wrong magnetic order, or give one to a crystal that really has none."], "caution": "Some of these results are doubtful; see the notes after them.", "structure": {"cell": {"a": 5.169, "c": 10.053}, "sites": [["Pd", "2c", "1/3", "2/3", 0.25], ["Zr", "2b", 0, 0, 0], ["F", "12i", 0.0135, 0.3226, 0.1181]], "relaxed_in": "r²SCAN", "starting_structure": "a calculated one from the Alexandria database"}, "values": {"refractive_index_at_long_wavelengths": 1.58, "electronic_permittivity": 2.5, "refractive_index_at_589_nm": 1.6, "refractive_index_at_589_nm_by_polarisation": {"across c": 1.59, "along c": 1.62}, "birefringence_at_long_wavelengths": 0.031, "birefringence_at_589_nm": 0.035, "abbe_number": 42, "onset_of_direct_absorption_at_1_per_μm_eV": 4.36, "onset_above_band_gap_eV": 0.01, "onset_of_direct_absorption_at_10_per_μm_eV": 4.45, "direct_absorption_at_589_nm_per_μm": 0, "efficiency_of_an_ideal_solar_cell_0.5_μm_thick_by_direct_absorption_percent": 0.0}, "ground_state": {"method": "r²SCAN", "program": "dft", "energy_above_hull_meV_per_atom": 47, "magnetic_order": "antiferromagnetic"}, "notes_on_the_results": {"notes": ["Every transition is moved up by 1.81 eV, which makes the least direct gap 4.36 eV, as in HSE06. That is also its band gap.", "The transition across r²SCAN's least direct gap is weak: its Kane energy 2|p|²/m is 0.02 eV, as a mean over polarisations (0.00 across c and 0.06 along c). No transition at that point up to 3.0 eV higher has a mean Kane energy of 1 eV. But absorption is strong just above that gap, so the transition across the least direct gap doesn't describe the edge.", "The polarisations' onsets lie close together: their spread, from where one reaches 1 per μm to where all do, is 0.01 eV.", "Up to 11 eV, the mean ε₂, smoothed by 0.1 eV, has peaks of 1.1 at 4.5 eV, 2.8 at 8.2 eV and 3.9 at 10.1 eV.", "The order of its spins splits polarisations that the given structure makes alike, so the spread of the onsets is unsure, and the birefringence may owe something to that order.", "The remaining notes are on the crystal's structure and ground state.", "Another structure of this formula, one from the Materials Project in space group R-3, lies 7 meV per atom below the crystal.", "Without a U, the gap in r²SCAN of a compound with moments on an open d shell can be several times too narrow."]}, "run_times": {"this_property": ["HSE06 single point with band energies (32 atoms, 16 k-points, bands at 9 k-points, spin-polarised): 2.5 min on 16 vCPUs (AMD EPYC).", "r²SCAN single point with independent-particle optics (32 atoms, 128 k-points, 282 bands, k·p interpolation between the k-points, spin-polarised): 2.9 min on 16 vCPUs (AMD EPYC).", "r²SCAN single point with independent-particle optics (32 atoms, 128 k-points, 1 k-point for the optics, 91 empty bands, spin-polarised): 72 s on 16 vCPUs (AMD EPYC).", "Together these used 1.8 vCPU-hours."]}}